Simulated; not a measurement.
{"material": "amorphous Zr₆₃Ti₂₄Al₁₃", "nominal_atomic_percent": {"Al": 13.0, "Ti": 24.0, "Zr": 63.0}, "how_its_cells_were_made": "The learned potential PET-MAD-S 1.6 cooled 6 melts of about 100 atoms (starting temperature 2100 to 2400 K) at 24 to 230 K/ps, with its pressure corrected to DFT's, to 45% of their starting temperature, and then to 300 K in a few ps. VASP, in r²SCAN at one k-point, without spin, then relaxed each glass's atoms and volume at 0 K. So fast a quench leaves more disorder than a real glass has, and the composition may really crystallise or unmix.", "cell": "Number 4 of 6. One cell's values scatter about the glass's.", "atoms_in_the_cell": {"Al": 12, "Ti": 24, "Zr": 62}, "structure": {"method": "A learned potential's quench, relaxed in r²SCAN by VASP.", "cubic_cell_side_angstrom": 12.712, "positions_angstrom": {"Al": [[4.96, 10.24, 6.38], [8.3, 8.57, 1.7], [3.26, 4.4, 1.39], [9.58, 11.0, 1.44], [10.72, 3.23, 5.12], [1.61, 0.25, 2.65], [10.07, 4.69, 10.89], [1.67, 4.76, 3.71], [1.23, 7.48, 3.11], [4.03, 7.8, 5.91], [1.45, 0.62, 5.36], [3.92, 12.46, 10.62]], "Ti": [[7.0, 11.59, 4.93], [5.68, 4.02, 4.29], [7.6, 10.48, 7.22], [5.75, 10.77, 9.31], [5.65, 8.09, 1.04], [1.86, 1.44, 10.48], [12.49, 6.19, 11.18], [9.58, 11.68, 11.46], [9.76, 11.87, 6.1], [0.53, 5.37, 8.56], [0.02, 3.51, 10.6], [12.14, 10.71, 12.66], [0.04, 7.92, 0.48], [5.34, 5.56, 0.17], [7.86, 12.34, 9.23], [6.27, 6.23, 5.42], [1.66, 12.33, 12.53], [12.64, 2.45, 3.36], [11.59, 0.98, 6.07], [11.55, 9.91, 10.09], [10.5, 9.79, 7.7], [5.91, 12.69, 7.07], [0.06, 11.34, 7.0], [0.54, 1.43, 8.22]], "Zr": [[5.62, 1.69, 9.29], [11.23, 5.96, 6.5], [6.06, 7.74, 8.04], [9.27, 7.05, 4.01], [6.43, 1.42, 4.1], [0.71, 3.46, 6.14], [9.2, 9.99, 4.22], [8.35, 9.28, 9.71], [1.5, 10.17, 1.97], [8.53, 1.05, 0.84], [3.26, 9.47, 8.48], [4.97, 7.97, 10.84], [3.8, 10.2, 12.32], [3.05, 12.42, 7.7], [6.98, 10.29, 12.13], [10.51, 7.1, 9.32], [4.13, 6.43, 3.26], [3.25, 2.42, 3.45], [10.91, 3.13, 0.56], [11.57, 5.51, 3.48], [7.16, 5.82, 2.28], [6.08, 3.82, 7.25], [3.96, 1.99, 6.23], [4.04, 2.55, 11.96], [8.88, 3.54, 2.77], [8.66, 7.85, 6.66], [2.02, 9.82, 5.16], [0.36, 8.36, 8.01], [3.96, 12.15, 4.35], [6.48, 8.66, 4.32], [5.45, 4.76, 10.22], [2.94, 3.41, 8.75], [12.12, 11.53, 4.07], [11.88, 0.84, 11.32], [1.19, 2.31, 0.63], [3.13, 6.61, 8.72], [4.17, 9.63, 2.72], [2.43, 5.01, 11.31], [1.21, 11.52, 9.78], [5.83, 2.81, 1.64], [9.52, 0.67, 3.72], [7.67, 3.76, 12.33], [11.39, 8.83, 2.37], [1.39, 6.64, 5.91], [3.57, 4.88, 6.04], [0.55, 5.21, 1.14], [10.81, 3.44, 8.17], [10.16, 8.75, 12.12], [8.42, 1.67, 6.77], [6.77, 11.37, 2.23], [10.69, 12.63, 8.71], [10.19, 6.14, 0.81], [8.11, 5.18, 8.86], [8.49, 4.65, 5.76], [6.42, 0.57, 11.76], [7.73, 6.85, 11.7], [4.2, 0.1, 1.24], [11.84, 8.73, 5.24], [8.84, 2.12, 10.17], [2.91, 7.37, 0.48], [11.65, 0.32, 1.52], [1.44, 8.66, 10.83]]}}, "density": {"method": "The volume that VASP's r²SCAN gave after the learned potential's quench.", "known_error": "Against 31 measured amorphous metals it was 3% high on average, and its root-mean-square error in a change was 9%.", "g_per_cm3": 5.76}, "resistivity": {"method": "Calculated by the Kubo–Greenwood formula, in r²SCAN without spin, by our plane-wave PAW DFT code, at 500 eV on a shifted 3×3×3 mesh. The formula's delta function is broadened to a half-width of 0.1 eV at 1/e of its height. The conductivity is averaged over the axes. The structure is VASP's relaxed one, with no thermal motion, so the temperature enters only by the Fermi function. Spin–orbit coupling, localisation beyond the cell, and a real sample's impurities, voids and surfaces are left out.", "known_error": "It narrowly missed our bar on 93 measured amorphous metals with under 40% of Mn, Fe and Co. It was about 10% low on average, and the root-mean-square error of the logarithm was 26% (32% among films), against 53% for one constant. By a split made afterwards, the 71 that are based on transition metals give 21% against 28%, with 83% of clearly different pairs in the right order, where our bar is 85%. All ten that measure over 300 µΩ cm came out at 0.4 to 0.7 of that. Only one of the 93 held nitrogen, and none was a boride or phosphide of an early transition metal.", "at_300_k_microohm_cm": 171.0, "at_other_broadenings_microohm_cm": {"0.05 eV": 176.0, "0.2 eV": 159.0, "0.4 eV": 152.0}, "notes_on_the_results": {"cautions": ["Among the checked alloys that were calculated at 100 to 200 µΩ cm, one constant did as well as this method (22%), so a small difference from another such alloy may not be real."]}}, "density_of_states": {"method": "Our sums over the same levels, in r²SCAN without spin, by our plane-wave PAW DFT code, each broadened by exp(−x²/s²) with s = 0.15 eV, and counting both spins.", "known_error": "It wasn't checked against measurements. A measured Sommerfeld coefficient is larger than the bare one, by the electrons' coupling to vibrations and spins.", "at_the_fermi_level_per_ev_and_atom": 1.1}, "run_times": ["r²SCAN ground state and Kubo–Greenwood sums in our DFT code (98 atoms): 331 s on 16 vCPUs (AMD EPYC)."]}